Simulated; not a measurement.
{"formula": "MgSnO3", "space_group": "Pnma", "property": "Mössbauer parameters", "of": {"nucleus": "119Sn"}, "method": {"name": "r²SCAN", "program": "dft", "known_error": "In our tests its isomer shifts missed 27 measured ones by 0.12 mm/s on average, and its splittings were typically a quarter off, and too large for tin(II)."}, "notes": ["The parameters are for atoms at rest. Velocities are for the γ ray of 23.87 keV. The splitting has the sign of eQVzz, for the excited level's tabulated quadrupole moment Q of −132 mb (Stone, IAEA, INDC(NDS)-0833, 2021).", "The isomer shift is against CaSnO₃ or SnO₂, from the density at the nucleus by a straight line that is fitted to the measured shifts of 27 sites. How well it ranks similar crystals hasn't been tested.", "Spin–orbit coupling is left out, which can move the gradients at and beside Sn. In our tests it moved some heavy elements' by next to nothing, and Bi's in Bi₂Se₃ by over half.", "The remaining notes are on the crystal's structure and ground state.", "The gap in r²SCAN is typically 20 to 30% too narrow, by our tests."], "values": {"sites": {"Sn": {"isomer_shift_mm_per_s": 0.08, "quadrupole_splitting_mm_per_s": -0.56, "Vzz_1e21_V_per_m2": 6.75, "asymmetry": 0.23, "Vzz_axis": "at 76° to its shortest bond (to O)"}}}, "structure": {"cell": {"a": 5.398, "b": 7.73, "c": 5.259}, "sites": [["Mg", "4c", 0.0432, 0.25, 0.5001], ["Sn", "4a", 0, 0, 0], ["O", "4c", 0.4159, 0.25, 0.366], ["O", "8d", 0.1773, 0.5711, 0.3282]], "relaxed_in": "r²SCAN", "starting_structure": "a calculated one from the Alexandria database"}, "ground_state": {"method": "r²SCAN", "program": "dft", "energy_above_hull_meV_per_atom": 74, "magnetic_order": "none"}, "notes_on_the_results": {"notes": ["By Löwdin's projections, Sn's valence shell holds 0.83 s and 1.56 p electrons, of which the p orbital along the axis of Vzz holds 0.51 electrons, and the two across it 0.52 each on average. These counts move charge from anions to cations, so they compare only between sites with like neighbours, and to about 0.03 electron. In our tests an imbalance of under 0.2 electron followed the gradient poorly. In a few test crystals an s electron was worth about +3.6 mm/s of shift, and a p electron −0.4.", "The remaining notes are on the crystal's structure and ground state.", "Another structure of this formula, one from the Materials Project in space group R-3, lies 65 meV per atom below the crystal."]}, "run_times": {"this_property": ["r²SCAN single point with electric field gradients (20 atoms, 200 k-points): 16 s on 4 vCPUs (AMD EPYC).", "r²SCAN single point (20 atoms, 200 k-points): 32 s on 4 vCPUs (AMD EPYC).", "Together these used 3.2 vCPU-minutes."]}}